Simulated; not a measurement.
{"formula": "CaTe", "space_group": "Fm-3m", "property": "the elastic constants, and the bulk, shear and Young's moduli", "method": {"name": "small strains, starting from the crystal as relaxed in rev-vdW-DF2", "program": "VASP 6.6.1", "run_in": "rev-vdW-DF2", "as_run": ["VASP strained the relaxed crystal, in rev-vdW-DF2."], "in_general": "The cell is strained slightly along each independent direction, its atoms are relaxed, and the elastic constants are read from the stresses, in the ground state's own method and magnetic order. The moduli are Hill's means for a dense polycrystal at 0 K. They say how a perfect crystal gives at first, and nothing of when it yields or breaks. Our DFT code, VASP or ABINIT gives the forces and stresses, and our own scripts fit the constants to them. Outside our DFT code they also relax the atoms, and they correct VASP's stress for its cutoff."}, "notes": ["VASP strained the relaxed crystal, in rev-vdW-DF2."], "values": {"bulk_modulus_in_GPa": 39, "shear_modulus_in_GPa": 26, "Young's_modulus_in_GPa": 64}, "structure": {"cell": {"a": 6.339}, "sites": [["Ca", "4a", 0, 0, 0], ["Te", "4b", 0.5, 0.5, 0.5]], "relaxed_in": "rev-vdW-DF2", "starting_structure": "a measured one from the Crystallography Open Database"}, "notes_on_the_results": {"notes": ["Elastic constants in GPa (atoms relaxed under strains of about 1%): C₁₁ = 92.5, C₁₂ = 12.8, C₄₄ = 19.2.", "A polycrystal, by Hill's mean: bulk modulus 39.4 GPa, shear modulus 25.8 GPa, Young's modulus 63.5 GPa, Poisson's ratio 0.23."]}, "run_times": {"this_calculation": ["The learned potential PET-OMat, finite-difference Hessian to precondition DFT's relaxation, 2 runs (2 atoms): 1 s each on 4 vCPUs (AMD EPYC).", "VASP, rev-vdW-DF2 relaxation in a fixed cell for the elastic constants, 2 runs (2 atoms, 7×7×7 k-mesh, 1 step): 16 to 17 s each on 16 vCPUs (AMD EPYC).", "Together these used 8.9 vCPU-minutes."]}}